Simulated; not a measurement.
{"subject": "A step of wet etching: the Si–N bond of Si(OH)₂F–NHSiH₃, attacked in water by H₂PO₄⁻, with 3 further water molecules", "context": "The cluster is a free molecule that stands for one site of silicon nitride, with no lattice to hold it. The etchant is met in hot phosphoric acid. Clusters and etchants are crossed systematically, so this needn't be a workable etch, and one step's rate isn't a film's etch rate.", "cluster_smiles": "O[Si:1](O)(F)[NH:2][SiH3]", "etchant_smiles": "[O-:3]P(O)(O)=O", "numbered_atoms": "1 is the centre, 2 leaves it, and 3 or an atom like it attacks. Protons on N, O, S and halogens are free to move, so the names are of the starting forms.", "total_charge": -1, "method": {"search": "A learned potential (OrbMol-v2), with a correction for the solvent that we fitted to DFT, searched at random for the complexes, intermediates and saddles, with protons passing directly or by way of the other molecules. It kept only paths on which the named etchant breaks the named bond, though a water may bind the centre too, and which leave the cluster's other bonds whole. So an attack by another of the molecules, on another bond or on a capping group may be faster. Most of that search ran on a quicker network that we taught to copy the potential, which then refined the lowest. All structures are closed shells, so no path by way of radicals, or of the solid's own electrons and holes, was searched.", "structures_and_vibrations": "B3LYP-D4 in PySCF, in a C-PCM continuum of water with SMD's radii (but at least 2 Å for metals), then converged the lowest candidates, followed each saddle downhill to both its ends by relaxations in short steps, and gave the vibrations, by differences of its forces. Its basis is def2-SVP on H to F, and def2-TZVP on heavier atoms without the main groups' f functions, with diffuse functions on N, chalcogens and halogens. Every structure, vibration and energy here is from DFT or beyond. ", "energies": "Final energies are single points by PySCF, in the def2-TZVPD basis with density fitting, in SMD's continuum of water at 25 °C, with SMD18's radii for Br and I and at least 2 Å for each metal. Elements past Kr have def2's scalar-relativistic core potentials, and there is no other relativity, no spin–orbit coupling and no counterpoise correction. The second continuum is C-PCM, with 1.2 times the van der Waals radii (1.32 Å for H, and at least 2.4 Å for metals) and no surface tensions. The values in a vacuum are on the same structures. There most ions with two or more negative charges don't bind their last electrons, which only the basis holds in. CCSD(T) is a composite estimate of its basis limit in a vacuum, with ωB97M-V's solvation energy added: Hartree–Fock in quadruple zeta, MP2's correlation extrapolated from triple and quadruple zeta (both by PySCF), and Psi4's DLPNO-CCSD(T) less its local MP2 in triple zeta, with its normal cut-offs, but for a tight one on pairs and looser ones on triples. The bases are jun-cc-pV(n+d)Z for H, B to F and Al to Cl, cc-pwCVnZ for the d block, and aug-cc-pwCVnZ less its highest diffuse shell for the heavier p block, with core potentials from Cu on. The d block's outer cores and the heavier p block's d shells are correlated, and other cores are frozen. On 14 small reactions of ours, the local approximation was 0.014 eV (0.6% of their mean size) from canonical CCSD(T) on average, and at most 0.04 eV (3%), and bound every complex a little too weakly. ωB97M-V was repeated in def2-QZVPPD, as a check of the basis. Psi4 repeated ωB97M-V as a second code, with PCMSolver's IEF-PCM on the same spheres, in the median of five tilings. It began from PySCF's orbitals in a small basis, and took from PySCF SMD's surface tensions and any core potentials' integrals.", "charges_and_bond_orders": "Charges, Wiberg's bond orders (both in intrinsic atomic orbitals) and frontier levels are ωB97M-V's in SMD. Atoms are numbered by their lines in that point's own structure, and angles are in degrees.", "free_energies": "A free energy adds to each method's energy the zero-point and thermal terms of a rigid rotor and harmonic oscillator, with Grimme's free-rotor entropy for soft modes, at 1 mol/L. Each state is the lowest arrangement that was found for it, with no symmetry number or entropy of conformers, so values are for one bond. Changes of conformer and of hydrogen bonds, the moves of protons away from an intermediate's centre or within the reactants' and products' complexes, and a metal's uptake of water are all taken to be fast.", "barriers_and_rates": "The barrier is the largest rise in free energy along the path, from the separate reactants, their complex, or any intermediate that is reached before that rise's top. B3LYP-D4, with estimated thermal terms, judges which minima off the path are so reached. But where such a minimum seemed deep enough to raise the barrier, and its way in lay within about 30 kJ/mol of that top, ωB97M-V at 25 °C settles it for all methods. Every method's barrier is along the path that is lowest by ωB97M-V, which needn't be its own lowest. Rates are Eyring's, with no tunnelling or recrossing. The continuum is that of pure water at 25 °C at every temperature, which is a rough stand-in for a hot or concentrated bath, and its own entropy is counted in the energy. Bringing molecules together costs a gas's entropy here, so a barrier from the separate reactants probably grows too fast with temperature, by roughly 15 kJ/mol in 100 K, and these rates give no reliable activation energy."}, "known_errors": "These calculations missed their check against measurements, in every method. On 31 measured rates of molecules in water, ωB97M-V's barriers are 13 kJ/mol (17%) off on average, which is over a hundredfold in rate. It orders 49 of 53 clearly different pairs of molecules' rates rightly, but its differences are about as far off as the measured ones are large. Against 19 etch rates of Si, Ge and their compounds, each taken as one site's barrier, it's 27 kJ/mol (30%) off, and orders only 16 of 21 clear pairs rightly, so it doesn't predict selectivities. Its 22 activation energies are 30 kJ/mol (51%) too low on average. No molecule tested an oxidation, fluoride's attack on Si, or any bond of Si or Ge but Si–O, and nothing tested HfO₂, ZrO₂, a low-k film or any III–V compound but AlN. For Si–N bonds, ωB97M-V's barriers are 38 kJ/mol (40%) too low on average against six etch rates of silicon nitride, and they wrongly make it faster than silica in dilute HF. In our own tests, three new searches in place of the one, with an earlier and less thorough way of following them up, moved 102 barriers by 4 kJ/mol (6%) on average, 13 of them by over 10, and by at most 26. Converging and vibrating the structures again in a triple-zeta basis on every atom moved 21 smaller cases' barriers by 1.2 kJ/mol (1.4%) on average, and by at most 4. The forces leave out the grid's response. Adding it, on a finer grid, moved 34 structures' free energies by 0.3 kJ/mol on average (0.4% of a typical barrier), and by at most 3.", "separate_reactants": {"about": "The zero of every level is the cluster alone at 1 mol/L, and the etchant together with its waters at 1 mol/L, each in the continuum.", "cluster": {"centre": "Si2", "centre's_charge": 1.97, "centre's_neighbours": [{"atoms": "Si2–N5", "group": "NH(Si), which leaves", "length_ang": 1.689, "bond_order": 0.81, "charge": -1.22, "hydrogen_bonds_accepted": 0}, {"atoms": "Si2–O1", "group": "OH", "length_ang": 1.632, "bond_order": 0.77, "charge": -0.91, "hydrogen_bonds_accepted": 0, "angle_from_the_leaving_atom": 114}, {"atoms": "Si2–O3", "group": "OH", "length_ang": 1.63, "bond_order": 0.76, "charge": -0.91, "hydrogen_bonds_accepted": 0, "angle_from_the_leaving_atom": 106}, {"atoms": "Si2–F4", "group": "F", "length_ang": 1.616, "bond_order": 0.61, "charge": -0.59, "hydrogen_bonds_accepted": 0, "angle_from_the_leaving_atom": 113}], "highest_filled_eV": -10.157, "lowest_empty_eV": 0.668}, "etchant_with_its_waters": {"molecules": "H₂PO₄⁻ + 3 H₂O", "highest_filled_eV": -10.132}}, "mechanism": "associative: the centre takes a new group, and the bond breaks afterwards", "lowest_path_found": [{"point": "the reactants' complex", "molecules": "Si₂H₆NO₂F + H₂PO₄⁻ + 3 H₂O", "free_energy_at_25_C_kJ_per_mol": {"ωB97M-V": 1.1, "PBE0-D3(BJ)": -7.8, "r²SCAN-D4": -8.6, "LC-ωPBE-D3(BJ)": -1.9, "ωB97M-V in C-PCM": -6.5}, "energy_without_thermal_terms_by_ωB97M-V_kJ_per_mol": -54.2, "centre": "Si2", "centre's_charge": 1.95, "centre's_neighbours": [{"atoms": "Si2–N5", "group": "NH(Si), which leaves", "length_ang": 1.719, "bond_order": 0.74, "charge": -1.2, "hydrogen_bonds_accepted": 1}, {"atoms": "Si2–O1", "group": "OH", "length_ang": 1.62, "bond_order": 0.8, "charge": -0.94, "hydrogen_bonds_accepted": 0, "angle_from_the_leaving_atom": 113}, {"atoms": "Si2–O3", "group": "OH", "length_ang": 1.62, "bond_order": 0.78, "charge": -0.95, "hydrogen_bonds_accepted": 0, "angle_from_the_leaving_atom": 109}, {"atoms": "Si2–F4", "group": "F", "length_ang": 1.616, "bond_order": 0.61, "charge": -0.59, "hydrogen_bonds_accepted": 0, "angle_from_the_leaving_atom": 109}]}, {"point": "saddle 1", "what": "Between the two ends of its descents, Si2–O7 forms.", "unstable_mode_per_cm": "134i", "that_mode_mostly_changes": ["Si2–O7"], "free_energy_at_25_C_kJ_per_mol": {"ωB97M-V": 15.2, "PBE0-D3(BJ)": 16.1, "r²SCAN-D4": 13.0, "LC-ωPBE-D3(BJ)": 15.4, "ωB97M-V in C-PCM": 10.2}, "energy_without_thermal_terms_by_ωB97M-V_kJ_per_mol": -50.2, "centre": "Si2", "centre's_charge": 1.9, "centre's_neighbours": [{"atoms": "Si2–N5", "group": "NH(Si), which leaves", "length_ang": 1.709, "bond_order": 0.78, "charge": -1.2, "hydrogen_bonds_accepted": 0}, {"atoms": "Si2–O1", "group": "OH", "length_ang": 1.64, "bond_order": 0.77, "charge": -0.93, "hydrogen_bonds_accepted": 0, "angle_from_the_leaving_atom": 120}, {"atoms": "Si2–O3", "group": "OH", "length_ang": 1.667, "bond_order": 0.69, "charge": -0.9, "hydrogen_bonds_accepted": 1, "angle_from_the_leaving_atom": 119}, {"atoms": "Si2–F4", "group": "F", "length_ang": 1.65, "bond_order": 0.56, "charge": -0.62, "hydrogen_bonds_accepted": 0, "angle_from_the_leaving_atom": 99}, {"atoms": "Si2–O7", "group": "O(P)", "length_ang": 2.312, "bond_order": 0.2, "charge": -1.03, "hydrogen_bonds_accepted": 0, "angle_from_the_leaving_atom": 80}]}, {"point": "intermediate 1", "what": "an adduct", "molecules": "Si₂H₈PNO₆F⁻ + 3 H₂O", "free_energy_at_25_C_kJ_per_mol": {"ωB97M-V": 6.3, "PBE0-D3(BJ)": 5.7, "r²SCAN-D4": 2.5, "LC-ωPBE-D3(BJ)": 2.9, "ωB97M-V in C-PCM": -2.8}, "energy_without_thermal_terms_by_ωB97M-V_kJ_per_mol": -62.6, "centre": "Si2", "centre's_charge": 1.87, "centre's_neighbours": [{"atoms": "Si2–N5", "group": "NH(Si), which leaves", "length_ang": 1.728, "bond_order": 0.76, "charge": -1.19, "hydrogen_bonds_accepted": 0}, {"atoms": "Si2–O1", "group": "OH", "length_ang": 1.683, "bond_order": 0.68, "charge": -0.91, "hydrogen_bonds_accepted": 1, "angle_from_the_leaving_atom": 121}, {"atoms": "Si2–O3", "group": "OH", "length_ang": 1.691, "bond_order": 0.67, "charge": -0.87, "hydrogen_bonds_accepted": 1, "angle_from_the_leaving_atom": 122}, {"atoms": "Si2–F4", "group": "F", "length_ang": 1.72, "bond_order": 0.49, "charge": -0.66, "hydrogen_bonds_accepted": 0, "angle_from_the_leaving_atom": 92}, {"atoms": "Si2–O7", "group": "O(P)", "length_ang": 1.844, "bond_order": 0.44, "charge": -0.99, "hydrogen_bonds_accepted": 0, "angle_from_the_leaving_atom": 87}]}, {"point": "saddle 2", "what": "Between the two ends of its descents, H28 moves from O14 to N5.", "unstable_mode_per_cm": "813i", "that_mode_mostly_changes": ["N5–H28", "O14–H28"], "free_energy_at_25_C_kJ_per_mol": {"ωB97M-V": 39.0, "PBE0-D3(BJ)": 28.2, "r²SCAN-D4": 24.4, "LC-ωPBE-D3(BJ)": 28.9, "ωB97M-V in C-PCM": 41.6}, "energy_without_thermal_terms_by_ωB97M-V_kJ_per_mol": -27.1, "centre": "Si2", "centre's_charge": 1.88, "centre's_neighbours": [{"atoms": "Si2–N5", "group": "NH(Si), which leaves", "length_ang": 1.804, "bond_order": 0.6, "charge": -1.09, "hydrogen_bonds_accepted": 1}, {"atoms": "Si2–O1", "group": "OH", "length_ang": 1.671, "bond_order": 0.71, "charge": -0.9, "hydrogen_bonds_accepted": 1, "angle_from_the_leaving_atom": 120}, {"atoms": "Si2–O3", "group": "OH", "length_ang": 1.671, "bond_order": 0.72, "charge": -0.91, "hydrogen_bonds_accepted": 0, "angle_from_the_leaving_atom": 119}, {"atoms": "Si2–F4", "group": "F", "length_ang": 1.706, "bond_order": 0.49, "charge": -0.66, "hydrogen_bonds_accepted": 0, "angle_from_the_leaving_atom": 90}, {"atoms": "Si2–O7", "group": "O(P)", "length_ang": 1.814, "bond_order": 0.47, "charge": -1.0, "hydrogen_bonds_accepted": 0, "angle_from_the_leaving_atom": 86}], "other_changing_bonds": [{"atoms": "N5–H28", "length_ang": 1.363, "bond_order": 0.36}, {"atoms": "O14–H28", "length_ang": 1.17, "bond_order": 0.47}]}, {"point": "intermediate 2", "what": "an adduct", "molecules": "Si₂H₈PNO₆F⁻ + 3 H₂O", "free_energy_at_25_C_kJ_per_mol": {"ωB97M-V": 0.4, "PBE0-D3(BJ)": 0.2, "r²SCAN-D4": -3.8, "LC-ωPBE-D3(BJ)": -2.6, "ωB97M-V in C-PCM": -1.0}, "energy_without_thermal_terms_by_ωB97M-V_kJ_per_mol": -76.6, "centre": "Si2", "centre's_charge": 1.9, "centre's_neighbours": [{"atoms": "Si2–N5", "group": "NH₂(Si), which leaves", "length_ang": 2.012, "bond_order": 0.4, "charge": -0.95, "hydrogen_bonds_accepted": 0}, {"atoms": "Si2–O1", "group": "OH", "length_ang": 1.665, "bond_order": 0.72, "charge": -0.9, "hydrogen_bonds_accepted": 0, "angle_from_the_leaving_atom": 85}, {"atoms": "Si2–O3", "group": "OH", "length_ang": 1.656, "bond_order": 0.73, "charge": -0.9, "hydrogen_bonds_accepted": 1, "angle_from_the_leaving_atom": 91}, {"atoms": "Si2–F4", "group": "F", "length_ang": 1.692, "bond_order": 0.52, "charge": -0.64, "hydrogen_bonds_accepted": 0, "angle_from_the_leaving_atom": 178}, {"atoms": "Si2–O11", "group": "O(P)", "length_ang": 1.676, "bond_order": 0.64, "charge": -1.0, "hydrogen_bonds_accepted": 0, "angle_from_the_leaving_atom": 88}]}, {"point": "saddle 3", "what": "Between the two ends of its descents, Si2–N5 breaks.", "unstable_mode_per_cm": "54i", "that_mode_mostly_changes": ["Si2–N5"], "free_energy_at_25_C_kJ_per_mol": {"ωB97M-V": 6.7, "PBE0-D3(BJ)": 9.5, "r²SCAN-D4": 2.2, "LC-ωPBE-D3(BJ)": 10.2, "ωB97M-V in C-PCM": 4.6}, "energy_without_thermal_terms_by_ωB97M-V_kJ_per_mol": -57.7, "centre": "Si2", "centre's_charge": 1.97, "centre's_neighbours": [{"atoms": "Si2–N5", "group": "NH₂(Si), which leaves", "length_ang": 2.789, "bond_order": 0.1, "charge": -1.01, "hydrogen_bonds_accepted": 0}, {"atoms": "Si2–O1", "group": "OH", "length_ang": 1.632, "bond_order": 0.76, "charge": -0.9, "hydrogen_bonds_accepted": 0, "angle_from_the_leaving_atom": 77}, {"atoms": "Si2–O3", "group": "OH", "length_ang": 1.616, "bond_order": 0.79, "charge": -0.91, "hydrogen_bonds_accepted": 1, "angle_from_the_leaving_atom": 81}, {"atoms": "Si2–F4", "group": "F", "length_ang": 1.63, "bond_order": 0.59, "charge": -0.6, "hydrogen_bonds_accepted": 0, "angle_from_the_leaving_atom": 179}, {"atoms": "Si2–O11", "group": "O(P)", "length_ang": 1.631, "bond_order": 0.7, "charge": -0.99, "hydrogen_bonds_accepted": 0, "angle_from_the_leaving_atom": 77}]}, {"point": "the products' complex", "molecules": "SiH₃PO₆F⁻ + SiH₅N + 3 H₂O", "free_energy_at_25_C_kJ_per_mol": {"ωB97M-V": -25.4, "PBE0-D3(BJ)": -32.3, "r²SCAN-D4": -37.7, "LC-ωPBE-D3(BJ)": -26.7, "ωB97M-V in C-PCM": -33.2}, "energy_without_thermal_terms_by_ωB97M-V_kJ_per_mol": -90.6, "centre": "Si2", "centre's_charge": 1.99, "centre's_neighbours": [{"atoms": "Si2–N5", "group": "NH₂(Si), which leaves", "length_ang": 4.136, "bond_order": 0, "charge": -0.98, "hydrogen_bonds_accepted": 1}, {"atoms": "Si2–O1", "group": "OH", "length_ang": 1.617, "bond_order": 0.79, "charge": -0.93, "hydrogen_bonds_accepted": 0}, {"atoms": "Si2–O3", "group": "OH", "length_ang": 1.613, "bond_order": 0.81, "charge": -0.94, "hydrogen_bonds_accepted": 0}, {"atoms": "Si2–F4", "group": "F", "length_ang": 1.603, "bond_order": 0.63, "charge": -0.59, "hydrogen_bonds_accepted": 0}, {"atoms": "Si2–O7", "group": "O(P)", "length_ang": 1.638, "bond_order": 0.69, "charge": -1.0, "hydrogen_bonds_accepted": 0}]}], "barrier": {"at_25_C_kJ_per_mol": {"ωB97M-V": 39.0, "PBE0-D3(BJ)": 36.0, "r²SCAN-D4": 33.0, "LC-ωPBE-D3(BJ)": 30.9, "ωB97M-V in C-PCM": 48.1}, "range_over_the_methods_kJ_per_mol": 17.2, "that_range_as_percent_of_ωB97M-V's_barrier": 44, "by_ωB97M-V_it_runs": "from the separate reactants to saddle 2", "its_parts_by_ωB97M-V_kJ_per_mol": {"energy_in_a_vacuum": -110.1, "the_continuum": 83.0, "zero_point_energy": 6.7, "thermal_enthalpy": -4.5, "minus_T_times_entropy": 64.0}, "the_same_rise_by_the_structures'_B3LYP-D4_kJ_per_mol": 34.1, "the_same_rise_in_repeats_kJ_per_mol": {"ωB97M-V/def2-QZVPPD": 44.3, "ωB97M-V by Psi4": 39.2}}, "rates": [{"celsius": 25, "barrier_by_ωB97M-V_kJ_per_mol": 39.0, "log10_of_the_rate_per_second_with_1_mol_per_L_of_etchant": {"ωB97M-V": 6.0, "PBE0-D3(BJ)": 6.5, "r²SCAN-D4": 7.0, "LC-ωPBE-D3(BJ)": 7.4, "ωB97M-V in C-PCM": 4.4}, "log10_of_the_dilute_rate_constant_from_the_separate_reactants_by_ωB97M-V_L_per_mol_s": 6.0}, {"celsius": 80, "barrier_by_ωB97M-V_kJ_per_mol": 51.0, "log10_of_the_rate_per_second_with_1_mol_per_L_of_etchant": {"ωB97M-V": 5.3, "PBE0-D3(BJ)": 6.9, "r²SCAN-D4": 7.5, "LC-ωPBE-D3(BJ)": 6.8, "ωB97M-V in C-PCM": 4.9}}, {"celsius": 160, "barrier_by_ωB97M-V_kJ_per_mol": 68.6, "log10_of_the_rate_per_second_with_1_mol_per_L_of_etchant": {"ωB97M-V": 4.7, "PBE0-D3(BJ)": 6.0, "r²SCAN-D4": 6.4, "LC-ωPBE-D3(BJ)": 5.9, "ωB97M-V in C-PCM": 4.4}}], "net_reaction": {"about": "That bond's reaction with the neutral reagent, between separate molecules in the continuum with no explicit water, each at 1 mol/L but for water, which is pure. Against eight measured equilibria, ωB97M-V's net reactions are 28 kJ/mol (109%) too favourable for the four in which HF replaces a borate's OH, and 6 (47%) off on average for the rest.", "smiles": "O=P(O)(O)O + O[Si](O)(F)N[SiH3] >> N[SiH3] + O=P(O)(O)O[Si](O)(O)F", "free_energy_at_25_C_kJ_per_mol": {"ωB97M-V": -22.2, "PBE0-D3(BJ)": -20.4, "r²SCAN-D4": -24.4, "LC-ωPBE-D3(BJ)": -20.7, "CCSD(T)": -23.2, "ωB97M-V in C-PCM": -25.5}, "energy_without_thermal_terms_by_ωB97M-V_kJ_per_mol": -23.2}, "other_saddles_or_held_points": {"about": "These are the structures' own B3LYP-D4 energies, with no thermal terms, above the reactants' complex. None is on the paths above.", "list": [{"between": ["the reactants' complex", "intermediate 2"], "is_a_saddle": true, "energy_kJ_per_mol": 49.2, "changing_bonds_ang": ["Si–O 2.44"]}]}, "starts_in_the_search": 10030, "series": ["Si–NHSiH₃, with OH or F on the centre, in which what changes is the number of F groups on the centre", "Si(OH)₂F–NHSiH₃ with each etchant"], "structures_ang": {"the separate cluster": ["O 1.959 0.740 -1.423", "Si 1.057 0.473 -0.090", "O 0.198 1.749 0.450", "F 2.207 0.160 1.001", "N -0.049 -0.793 -0.254", "Si -1.603 -1.010 0.503", "H 1.513 0.942 -2.260", "H 0.645 2.540 0.787", "H 0.229 -1.545 -0.888", "H -1.541 -0.565 1.915", "H -2.675 -0.238 -0.178", "H -1.939 -2.452 0.436"], "the reactants' complex": ["O 0.305 2.318 0.668", "Si 0.625 2.493 -0.911", "O 1.935 1.700 -1.438", "F 0.940 4.068 -1.090", "N -0.707 2.078 -1.916", "Si -0.587 1.482 -3.559", "O 2.198 -0.702 -0.453", "P 1.224 -1.191 0.585", "O 1.935 -2.363 1.382", "O 0.689 -0.128 1.528", "O -0.018 -1.933 -0.092", "O -1.984 -0.243 -0.584", "O 0.422 -3.346 3.304", "O -0.998 -1.025 3.435", "H 0.417 1.392 1.045", "H 2.079 0.765 -1.086", "H -1.560 2.617 -1.737", "H -1.967 1.378 -4.087", "H 0.206 2.378 -4.439", "H 0.053 0.146 -3.554", "H 1.368 -2.776 2.108", "H -0.783 -1.316 -0.303", "H -1.574 0.537 -1.022", "H -2.642 -0.571 -1.216", "H -0.175 -2.565 3.441", "H -0.156 -4.057 2.985", "H -0.846 -0.522 4.249", "H -0.400 -0.612 2.757"], "saddle 1": ["O 0.394 1.689 1.403", "Si 1.256 1.821 0.014", "O 2.773 1.131 0.042", "F 1.762 3.375 0.240", "N 0.452 2.004 -1.483", "Si -0.487 0.912 -2.443", "O 0.706 -0.384 -0.407", "P 0.206 -1.417 0.583", "O 1.432 -2.211 1.212", "O -0.657 -0.806 1.668", "O -0.521 -2.612 -0.151", "O -2.987 -2.122 -0.866", "O 3.168 -0.525 2.315", "O -3.198 -0.159 1.006", "H -0.066 0.834 1.585", "H 2.766 0.257 -0.379", "H 0.481 2.957 -1.845", "H 0.278 -0.170 -3.108", "H -1.657 0.327 -1.747", "H -1.034 1.767 -3.538", "H 2.098 -1.606 1.661", "H -1.468 -2.419 -0.460", "H -3.183 -1.367 -0.251", "H -3.003 -1.732 -1.754", "H 2.815 -0.154 3.140", "H 3.123 0.210 1.666", "H -2.260 -0.326 1.283", "H -3.190 0.728 0.615"], "intermediate 1": ["O -0.534 0.706 1.881", "Si 0.520 1.355 0.741", "O 2.170 1.217 1.085", "F 0.450 2.882 1.529", "N -0.065 2.038 -0.735", "Si -0.336 1.262 -2.250", "O 0.649 -0.248 -0.162", "P 0.498 -1.745 0.175", "O 1.881 -2.444 -0.109", "O -0.022 -1.955 1.565", "O -0.403 -2.425 -0.922", "O 3.781 -0.905 0.764", "O -2.920 -1.877 -0.602", "O -3.066 0.483 0.756", "H -0.468 -0.274 1.955", "H 2.516 1.960 1.601", "H -0.260 3.037 -0.709", "H 0.882 0.676 -2.868", "H -1.376 0.205 -2.218", "H -0.824 2.323 -3.176", "H 2.673 -1.908 0.241", "H 3.233 -0.089 0.921", "H -2.983 -1.005 -0.129", "H 4.104 -1.170 1.640", "H -3.353 -1.733 -1.458", "H -1.395 -2.219 -0.818", "H -2.188 0.639 1.180", "H -3.166 1.213 0.126"], "saddle 2": ["O 0.632 1.005 1.797", "Si 1.352 0.999 0.289", "O 3.010 0.869 0.128", "F 1.490 2.698 0.356", "N 0.334 1.154 -1.193", "Si 0.555 -0.002 -2.521", "O 1.159 -0.794 0.084", "P 0.671 -2.029 0.912", "O 1.955 -3.019 0.966", "O 0.317 -1.581 2.312", "O -0.370 -2.811 0.157", "O -2.682 -1.535 -0.192", "O -1.862 2.058 1.936", "O -2.086 0.985 -0.469", "H 0.458 0.094 2.154", "H 3.312 -0.046 0.038", "H 0.365 2.116 -1.545", "H 1.958 -0.447 -2.659", "H -0.349 -1.158 -2.364", "H 0.171 0.730 -3.755", "H 2.706 -2.641 1.454", "H -1.824 -2.040 -0.082", "H -2.334 0.006 -0.355", "H -3.084 -1.882 -1.003", "H -1.851 3.027 1.933", "H -0.910 1.782 1.985", "H -2.126 1.415 0.439", "H -0.967 1.045 -0.801"], "intermediate 2": ["O -0.304 -2.954 -0.941", "Si -0.084 -1.315 -1.129", "O 1.401 -0.582 -1.089", "F -0.026 -1.429 -2.816", "N -0.204 -1.249 0.879", "Si -1.480 -2.249 1.652", "O -1.397 2.108 -1.767", "P -1.961 1.080 -0.679", "O -3.451 1.109 -0.759", "O -1.323 1.355 0.668", "O -1.450 -0.345 -1.185", "O 2.530 0.202 1.248", "O 1.266 2.151 -1.745", "O 1.056 2.483 1.012", "H -0.360 -3.448 -1.772", "H 1.415 1.182 -1.680", "H 0.708 -1.470 1.296", "H -0.947 -3.609 1.861", "H -1.800 -1.629 2.960", "H -2.677 -2.243 0.793", "H -0.386 -0.252 1.096", "H 0.127 2.125 0.927", "H 2.082 1.084 1.274", "H 3.471 0.397 1.129", "H 1.829 -0.362 -0.224", "H -0.394 2.165 -1.798", "H 1.007 3.249 1.602", "H 1.354 2.449 -0.812"], "saddle 3": ["O 0.759 -2.927 -0.531", "Si 1.097 -1.368 -0.874", "O 1.838 -0.468 0.245", "F 2.293 -1.496 -1.974", "N -0.996 -1.167 0.958", "Si -2.263 -2.286 0.578", "O 0.330 1.711 -2.555", "P -0.835 0.755 -2.025", "O -1.790 0.525 -3.147", "O -1.383 1.268 -0.718", "O -0.082 -0.642 -1.736", "O 1.146 0.725 2.503", "O 2.103 2.270 -0.648", "O -0.030 2.695 1.054", "H 1.271 -3.593 -1.017", "H 2.266 1.354 -0.347", "H -0.648 -1.197 1.916", "H -1.875 -3.627 1.078", "H -3.581 -1.946 1.189", "H -2.460 -2.324 -0.890", "H -1.170 -0.195 0.685", "H 0.643 1.485 2.119", "H -0.517 3.489 1.320", "H 0.557 0.331 3.164", "H 1.453 -0.157 1.110", "H 1.014 1.964 -1.863", "H -0.601 2.211 0.391", "H 1.459 2.611 0.015"], "the products' complex": ["O -0.619 -1.988 0.774", "Si 0.917 -1.543 0.529", "O 1.624 -2.205 -0.761", "F 1.713 -2.079 1.813", "N -2.245 0.818 1.769", "Si -1.776 0.040 3.272", "O 1.100 0.085 0.547", "P 0.637 1.377 -0.310", "O 1.857 2.171 -0.659", "O -0.213 0.872 -1.455", "O -0.223 2.205 0.725", "O -2.254 -0.801 -0.960", "O 1.452 -0.760 -2.960", "O 3.530 0.993 -2.454", "H -1.301 -1.654 0.125", "H -1.025 1.696 1.130", "H -3.044 1.449 1.863", "H -0.319 -0.210 3.275", "H -2.485 -1.243 3.507", "H -2.110 0.993 4.358", "H 1.599 -1.710 -1.638", "H -2.446 0.185 0.990", "H -2.490 -1.305 -1.754", "H -1.566 -0.142 -1.248", "H 0.751 -0.167 -2.600", "H 2.258 -0.192 -2.917", "H 3.721 1.634 -3.155", "H 2.957 1.481 -1.807"]}, "run_times": ["search by a learned potential (OrbMol-v2) plus a model of solvation (28 atoms): 604 s on 32 vCPUs (AMD EPYC).", "convergence of saddles, with the descents to their ends, by B3LYP-D4 in C-PCM water, in PySCF, 4 runs (28 atoms): 779 to 946 s each on 16 vCPUs (AMD EPYC, Intel Xeon).", "relaxation of the lowest candidates by B3LYP-D4 in C-PCM water, in PySCF, 4 runs (28 atoms): 496 to 659 s each on 16 vCPUs (AMD EPYC, Intel Xeon).", "vibrations by B3LYP-D4 in C-PCM water, in PySCF, 7 runs (28 atoms): 532 to 1,101 s each on 32 vCPUs (AMD EPYC, Intel Xeon).", "def2-TZVPD single points in PySCF, in four functionals in SMD water, and in ωB97M-V also in C-PCM and a vacuum, 8 runs (28 atoms): 818 to 998 s each on 8 vCPUs (AMD EPYC, Intel Xeon).", "search by a learned potential (OrbMol-v2) plus a model of solvation, 3 runs (12 to 16 atoms): 90 to 438 s each on 16 vCPUs (AMD EPYC, Intel Xeon).", "relaxation of the lowest candidates by B3LYP-D4 in C-PCM water, in PySCF, 5 runs (7 to 16 atoms): 19 to 359 s each on 4 vCPUs (AMD EPYC).", "vibrations by B3LYP-D4 in C-PCM water, in PySCF, 3 runs (7 to 12 atoms): 32 to 370 s each on 4 vCPUs (AMD EPYC).", "vibrations by B3LYP-D4 in C-PCM water, in PySCF, 2 runs (13 to 16 atoms): 157 to 207 s each on 16 vCPUs (AMD EPYC, Intel Xeon).", "search by a learned potential (OrbMol-v2) plus a model of solvation, 2 runs (7 to 8 atoms): 22 to 161 s each on 4 vCPUs (AMD EPYC).", "ωB97M-V/def2-QZVPPD single point in SMD water, in PySCF, 7 runs (28 atoms): 376 to 522 s each on 16 vCPUs (AMD EPYC, Intel Xeon).", "def2-TZVPD single points in PySCF, in four functionals in SMD water, and in ωB97M-V also in C-PCM and a vacuum, 5 runs (7 to 16 atoms): 45 to 300 s each on 4 vCPUs (AMD EPYC).", "ωB97M-V/def2-QZVPPD single point in SMD water, in PySCF, 2 runs (12 to 16 atoms): 86 to 188 s each on 4 vCPUs (AMD EPYC)."]}